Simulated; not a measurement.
{"material": "amorphous MgO on SiGe", "family": "amorphous insulators on silicon, germanium and other cubic channels", "design": {"channel": "SiGe", "host": "Mg", "guest": null, "share": 0.3, "nitrogen": 0}, "what": "one periodic stack of amorphous MgO and SiGe(001), with two interfaces", "formula": "Mg76Ge44O92Si44", "method": "A stack is periodic, with two abrupt interfaces on SiGe(001), and has no native oxide, interlayer, hydrogen or fixed charge. The insulator has just enough extra anions to take the electrons of the faces' cut bonds. The channel is an unstrained, ordered cell of eight atoms, and not a random alloy. The insulator was melted and quenched between the faces by the learned potential PET-MAD, with every mass set to 25 u, under restraints that keep the channel whole, its back bonds free of anions, the anions apart and the film unpolarised. Then r²SCAN relaxed it for up to about eight steps at one k-point, with the channel's inner planes held, and lined up the two sides by the potentials at their atoms. The insulator's edges are medians over 6 cells of the glass alone, which PET-MAD quenched and r²SCAN relaxed. They are from PBE0 with 1/ε∞ of exact exchange, in one snapshot of PET-MAD's zero-point and 300 K vibrations. The channel's edges are HSE06's at r²SCAN's lattice, with the valence edge raised as spin–orbit coupling raises r²SCAN's. The code is our DFT code, but for the channel's lattice and spin–orbit shift and the glass's ε∞, which are VASP's.", "check_against_measurements": {"summary": "This method failed its check, against internal photoemission from one group on 12 channels and photoemission from seven groups on silicon. Between channels, a change in the insulator's conduction edge over the channel's valence edge was 0.68 eV off (root mean square), where 0.5 was allowed and predicting no change gives 0.70. A change of insulator was 0.69 eV off for electrons, against 0.64, and 0.87 for holes, against 0.92. Without silica, both were about twice as far off as predicting no change. Against internal photoemission, the conduction edges of insulators other than silica lay 0.5 eV too low on silicon, on average, and 0.5 eV too high on germanium. Barriers for holes were 0.7 eV too high on average, and Al₂O₃'s and HfO₂'s on silicon 0.9 to 2.3 eV too high. Nine of the alloy channels weren't compared, SiGe among them. The channel's gap, which the barrier for electrons subtracts, is unchecked, as are the density, the permittivity and the bonds.", "properties": {}}, "caveats": ["The potential feels no long-range field, and it sets where the ions near the interface end up, and so the interface's dipole. Melting eight pairs again in r²SCAN moved their mean barriers by up to 0.7 eV, and the standard errors leave that out.", "A stack has a gap if r²SCAN gives it over 0.3 eV at its one k-point. The others are averaged in, and the mean is unsound if they are the majority.", "By our own rule, a cell is partly crystallised if its cations' strongest Bragg peak is over half a perfect crystal's. Glassy ones have 0.15 to 0.4 of it, and some lie between.", "The hybrid's gaps of these glasses can miss those of real films by about 2 eV either way. Silica's is 9.9 eV against a measured 8.9 (Afanas'ev and Stesmans, 2000)."], "this_stack": {"electron_barrier_ev": 2.95, "hole_barrier_ev": 1.829, "r2scan_gap_at_one_k_point_ev": 0.171}, "mean_of_all_stacks": {"electron_barrier_ev": 1.804, "hole_barrier_ev": 2.976, "percent_with_a_gap": 90.0}, "partly_crystallised": false, "strongest_bragg_peak_of_the_cations": 0.238, "mean_atom_of_the_channel_faces": {"bonds_to_insulator_anions": 1.938, "bonds_to_insulator_cations": 0.062, "bonds_along_the_face": 0.0, "share_with_under_four_bonds": 0.062}, "largest_force_left_ev_angstrom": 0.078, "quench_ps": 14.1, "structure_from_learned_potential": {"lattice_angstrom": [[11.106, 0.0, 0.0], [0.0, 11.106, 0.0], [0.0, 0.0, 32.075]], "sites_fractional": [["Si", 0.0384, 0.026, 0.4357], ["Ge", 0.2504, 0.2377, 0.4332], ["Si", 0.0225, 0.5174, 0.428], ["Ge", 0.2372, 0.735, 0.4255], ["Si", 0.5212, 0.0282, 0.4419], ["Ge", 0.7458, 0.2509, 0.4412], ["Si", 0.554, 0.5059, 0.4344], ["Ge", 0.7496, 0.7337, 0.4236], ["Si", 0.1273, 0.3713, 0.3897], ["Ge", 0.3879, 0.12, 0.3904], ["Si", 0.1213, 0.8818, 0.3879], ["Ge", 0.3933, 0.613, 0.3923], ["Si", 0.6379, 0.3657, 0.3876], ["Ge", 0.8797, 0.1268, 0.3948], ["Si", 0.6215, 0.8864, 0.3932], ["Ge", 0.8896, 0.6213, 0.3821], ["Si", 0.0015, 0.2483, 0.3477], ["Ge", 0.252, 0.0031, 0.3464], ["Si", 0.0073, 0.756, 0.3439], ["Ge", 0.2524, 0.5002, 0.3474], ["Si", 0.5047, 0.2494, 0.3465], ["Ge", 0.7509, 0.0033, 0.3484], ["Si", 0.5045, 0.7534, 0.3487], ["Ge", 0.7498, 0.499, 0.3442], ["Si", 0.1223, 0.125, 0.303], ["Ge", 0.3778, 0.375, 0.303], ["Si", 0.1223, 0.625, 0.303], ["Ge", 0.3778, 0.875, 0.303], ["Si", 0.6223, 0.125, 0.303], ["Ge", 0.8778, 0.375, 0.303], ["Si", 0.6223, 0.625, 0.303], ["Ge", 0.8778, 0.875, 0.303], ["Si", 0.0027, 0.0, 0.2597], ["Ge", 0.2472, 0.25, 0.2597], ["Si", 0.0027, 0.5, 0.2597], ["Ge", 0.2472, 0.75, 0.2597], ["Si", 0.5027, 0.0, 0.2597], ["Ge", 0.7472, 0.25, 0.2597], ["Si", 0.5027, 0.5, 0.2597], ["Ge", 0.7472, 0.75, 0.2597], ["Si", 0.1223, 0.375, 0.2164], ["Ge", 0.3778, 0.125, 0.2164], ["Si", 0.1223, 0.875, 0.2164], ["Ge", 0.3778, 0.625, 0.2164], ["Si", 0.6223, 0.375, 0.2164], ["Ge", 0.8778, 0.125, 0.2164], ["Si", 0.6223, 0.875, 0.2164], ["Ge", 0.8778, 0.625, 0.2164], ["Si", 0.0027, 0.25, 0.1731], ["Ge", 0.2472, 0.0, 0.1731], ["Si", 0.0027, 0.75, 0.1731], ["Ge", 0.2472, 0.5, 0.1731], ["Si", 0.5027, 0.25, 0.1731], ["Ge", 0.7472, 0.0, 0.1731], ["Si", 0.5027, 0.75, 0.1731], ["Ge", 0.7472, 0.5, 0.1731], ["Si", 0.1223, 0.125, 0.1298], ["Ge", 0.3778, 0.375, 0.1298], ["Si", 0.1223, 0.625, 0.1298], ["Ge", 0.3778, 0.875, 0.1298], ["Si", 0.6223, 0.125, 0.1298], ["Ge", 0.8778, 0.375, 0.1298], ["Si", 0.6223, 0.625, 0.1298], ["Ge", 0.8778, 0.875, 0.1298], ["Si", 0.0018, 0.9983, 0.0851], ["Ge", 0.2448, 0.2555, 0.0859], ["Si", 0.004, 0.5007, 0.0854], ["Ge", 0.2465, 0.7491, 0.0841], ["Si", 0.5041, 0.0018, 0.0853], ["Ge", 0.7476, 0.2485, 0.0835], ["Si", 0.5009, 0.5047, 0.0865], ["Ge", 0.7411, 0.7541, 0.0877], ["Si", 0.1253, 0.3835, 0.0389], ["Ge", 0.3816, 0.1335, 0.0442], ["Si", 0.1117, 0.8655, 0.0403], ["Ge", 0.389, 0.6358, 0.0404], ["Si", 0.6178, 0.3809, 0.0429], ["Ge", 0.8815, 0.1218, 0.0388], ["Si", 0.622, 0.8754, 0.0409], ["Ge", 0.8738, 0.6309, 0.0471], ["Si", 0.0238, 0.2343, 0.998], ["Ge", 0.2339, 0.0163, 0.0061], ["Si", 0.9702, 0.7512, 0.9969], ["Ge", 0.2789, 0.4993, 0.9946], ["Si", 0.4822, 0.2763, 0.9993], ["Ge", 0.7703, 0.9684, 0.995], ["Si", 0.5271, 0.7403, 0.9936], ["Ge", 0.7322, 0.5274, 0.0019], ["O", 0.5716, 0.3357, 0.719], ["Mg", 0.3638, 0.8269, 0.6018], ["O", 0.128, 0.6142, 0.4441], ["Mg", 0.9868, 0.4702, 0.751], ["O", 0.5489, 0.1826, 0.6412], ["O", 0.4766, 0.0196, 0.879], ["O", 0.9713, 0.2868, 0.9547], ["O", 0.4574, 0.8218, 0.796], ["Mg", 0.0831, 0.9299, 0.8695], ["Mg", 0.4244, 0.7389, 0.5078], ["O", 0.607, 0.4563, 0.5858], ["Mg", 0.6042, 0.1091, 0.9164], ["Mg", 0.9704, 0.6726, 0.903], ["O", 0.0941, 0.7551, 0.876], ["O", 0.3045, 0.4918, 0.8582], ["Mg", 0.1265, 0.1789, 0.6821], ["O", 0.263, 0.1768, 0.8013], ["O", 0.5947, 0.6957, 0.8561], ["Mg", 0.2127, 0.1383, 0.9276], ["Mg", 0.3689, 0.6199, 0.6741], ["Mg", 0.4915, 0.0139, 0.6396], ["Mg", 0.1985, 0.6264, 0.505], ["O", 0.7574, 0.1317, 0.7203], ["O", 0.0916, 0.016, 0.6611], ["Mg", 0.493, 0.2806, 0.4913], ["O", 0.8065, 0.5361, 0.5364], ["Mg", 0.6277, 0.5476, 0.5296], ["Mg", 0.0659, 0.4869, 0.5818], ["Mg", 0.9579, 0.8945, 0.6719], ["Mg", 0.5996, 0.6024, 0.6227], ["O", 0.587, 0.7176, 0.5229], ["Mg", 0.0731, 0.7622, 0.5762], ["O", 0.7104, 0.993, 0.945], ["Mg", 0.4422, 0.2716, 0.6859], ["Mg", 0.7982, 0.905, 0.9001], ["Mg", 0.7067, 0.5812, 0.8845], ["O", 0.1448, 0.1211, 0.4484], ["O", 0.0927, 0.4099, 0.7976], ["O", 0.5028, 0.9323, 0.5821], ["Mg", 0.6431, 0.2278, 0.7578], ["O", 0.6909, 0.9425, 0.8456], ["O", 0.3356, 0.4199, 0.7698], ["O", 0.2379, 0.7335, 0.6847], ["Mg", 0.8948, 0.2222, 0.7509], ["O", 0.2921, 0.9967, 0.9563], ["Mg", 0.5845, 0.0884, 0.8252], ["Mg", 0.9591, 0.4315, 0.8403], ["Mg", 0.9998, 0.2217, 0.5826], ["O", 0.0606, 0.6174, 0.5395], ["O", 0.5415, 0.1997, 0.5417], ["O", 0.2798, 0.5466, 0.9417], ["O", 0.9453, 0.4815, 0.4679], ["O", 0.6324, 0.6423, 0.9823], ["Mg", 0.7786, 0.4025, 0.5988], ["O", 0.8089, 0.315, 0.6532], ["Mg", 0.4697, 0.4722, 0.736], ["O", 0.2941, 0.9229, 0.7371], ["O", 0.465, 0.9764, 0.4837], ["Mg", 0.1412, 0.9929, 0.5267], ["O", 0.2658, 0.105, 0.5494], ["O", 0.3178, 0.2844, 0.48], ["O", 0.8181, 0.7299, 0.8851], ["Mg", 0.8525, 0.661, 0.5824], ["Mg", 0.106, 0.6433, 0.6606], ["Mg", 0.721, 0.4012, 0.698], ["Mg", 0.6541, 0.6855, 0.7147], ["O", 0.0277, 0.0504, 0.5712], ["O", 0.8374, 0.763, 0.4672], ["O", 0.9125, 0.5148, 0.6141], ["O", 0.6453, 0.6178, 0.4383], ["Mg", 0.9734, 0.3831, 0.6666], ["Mg", 0.8603, 0.8981, 0.5036], ["O", 0.0044, 0.6487, 0.963], ["O", 0.9143, 0.8009, 0.5497], ["O", 0.5274, 0.0803, 0.7652], ["Mg", 0.3515, 0.5416, 0.5848], ["O", 0.7514, 0.9836, 0.5404], ["O", 0.5106, 0.251, 0.8426], ["O", 0.7089, 0.7396, 0.6067], ["O", 0.2882, 0.2739, 0.9011], ["Mg", 0.3454, 0.0857, 0.7559], ["Mg", 0.4379, 0.3981, 0.8197], ["O", 0.5455, 0.4453, 0.4798], ["O", 0.3784, 0.4401, 0.6753], ["O", 0.7875, 0.4761, 0.9521], ["O", 0.5526, 0.2324, 0.9581], ["Mg", 0.3725, 0.9061, 0.9151], ["O", 0.7341, 0.1781, 0.8077], ["Mg", 0.9052, 0.1896, 0.9003], ["Mg", 0.2902, 0.8156, 0.8196], ["Mg", 0.4437, 0.834, 0.7343], ["Mg", 0.648, 0.0021, 0.7308], ["Mg", 0.1637, 0.3755, 0.8746], ["O", 0.8178, 0.3917, 0.7512], ["O", 0.1286, 0.1361, 0.9837], ["Mg", 0.6876, 0.3074, 0.846], ["O", 0.5981, 0.1548, 0.4513], ["O", 0.2033, 0.6819, 0.7915], ["O", 0.7066, 0.6956, 0.7732], ["Mg", 0.2417, 0.28, 0.541], ["O", 0.893, 0.8634, 0.7994], ["O", 0.804, 0.7775, 0.696], ["O", 0.3428, 0.3585, 0.585], ["Mg", 0.2486, 0.3857, 0.6374], ["O", 0.569, 0.4884, 0.7923], ["Mg", 0.0436, 0.7373, 0.8157], ["Mg", 0.8439, 0.0363, 0.823], ["O", 0.0707, 0.344, 0.5438], ["O", 0.9871, 0.7515, 0.6313], ["Mg", 0.8638, 0.6289, 0.6642], ["Mg", 0.7586, 0.7783, 0.8274], ["O", 0.811, 0.9934, 0.6384], ["Mg", 0.5288, 0.8602, 0.8505], ["O", 0.3487, 0.5944, 0.5286], ["O", 0.1383, 0.9027, 0.8114], ["Mg", 0.4776, 0.6557, 0.9015], ["O", 0.9257, 0.0175, 0.8806], ["Mg", 0.6401, 0.8429, 0.5596], ["Mg", 0.0255, 0.9544, 0.7709], ["O", 0.8825, 0.8553, 0.976], ["Mg", 0.8816, 0.7472, 0.7512], ["Mg", 0.2255, 0.9183, 0.6819], ["Mg", 0.1856, 0.0206, 0.6041], ["Mg", 0.7535, 0.5203, 0.7898], ["Mg", 0.7111, 0.1519, 0.5427], ["Mg", 0.1058, 0.1474, 0.8291], ["O", 0.2906, 0.1968, 0.7087], ["O", 0.7302, 0.2307, 0.8994], ["O", 0.2733, 0.7762, 0.4763], ["O", 0.0064, 0.9692, 0.4803], ["O", 0.0958, 0.2903, 0.6325], ["Mg", 0.883, 0.9571, 0.584], ["O", 0.3821, 0.3733, 0.9817], ["O", 0.1932, 0.5469, 0.6182], ["O", 0.2105, 0.8639, 0.5669], ["Mg", 0.2291, 0.5181, 0.8014], ["O", 0.0417, 0.5094, 0.8911], ["Mg", 0.3514, 0.1557, 0.8568], ["O", 0.5519, 0.4872, 0.9079], ["Mg", 0.9658, 0.4625, 0.9443], ["O", 0.4797, 0.6571, 0.7241], ["O", 0.5702, 0.9024, 0.689], ["O", 0.2013, 0.0547, 0.8763], ["O", 0.9951, 0.5459, 0.6953], ["O", 0.0398, 0.2921, 0.7194], ["Mg", 0.4346, 0.0504, 0.5422], ["O", 0.6954, 0.5613, 0.6738], ["O", 0.4345, 0.6674, 0.6192], ["Mg", 0.9144, 0.6399, 0.5041], ["Mg", 0.2205, 0.6357, 0.8896], ["Mg", 0.7418, 0.1537, 0.6597], ["O", 0.9335, 0.6084, 0.7895], ["O", 0.3269, 0.9667, 0.6376], ["Mg", 0.7103, 0.856, 0.6525], ["Mg", 0.3872, 0.4128, 0.9141], ["O", 0.783, 0.4582, 0.8481], ["O", 0.0219, 0.2707, 0.8649], ["O", 0.8316, 0.2685, 0.5601], ["Mg", 0.5103, 0.302, 0.5929], ["O", 0.0294, 0.8384, 0.7259], ["Mg", 0.1866, 0.7732, 0.7416], ["Mg", 0.6602, 0.3608, 0.9322], ["O", 0.475, 0.7839, 0.9495], ["Mg", 0.2056, 0.3002, 0.7586], ["Mg", 0.5404, 0.6626, 0.7961], ["O", 0.3532, 0.7678, 0.8771], ["Mg", 0.9062, 0.3855, 0.5192], ["O", 0.9781, 0.1105, 0.7878]]}, "structure_after_r2scan": {"lattice_angstrom": [[11.106, 0.0, 0.0], [0.0, 11.106, 0.0], [0.0, 0.0, 32.075]], "sites_fractional": [["Si", 0.0297, 0.0245, 0.4364], ["Ge", 0.2414, 0.2376, 0.4338], ["Si", 0.022, 0.5204, 0.4303], ["Ge", 0.2316, 0.7337, 0.4277], ["Si", 0.5188, 0.0258, 0.4434], ["Ge", 0.7394, 0.249, 0.4443], ["Si", 0.5465, 0.5101, 0.4353], ["Ge", 0.7482, 0.7325, 0.4259], ["Si", 0.1243, 0.3739, 0.3899], ["Ge", 0.3842, 0.1196, 0.3916], ["Si", 0.1184, 0.88, 0.3883], ["Ge", 0.3882, 0.6153, 0.3925], ["Si", 0.6329, 0.3651, 0.3889], ["Ge", 0.8736, 0.1288, 0.3946], ["Si", 0.621, 0.8847, 0.394], ["Ge", 0.8865, 0.6194, 0.3828], ["Si", 0.9997, 0.248, 0.3484], ["Ge", 0.2498, 0.0015, 0.3472], ["Si", 0.0043, 0.754, 0.3445], ["Ge", 0.2512, 0.4996, 0.3476], ["Si", 0.5025, 0.2488, 0.3473], ["Ge", 0.7497, 0.0021, 0.3487], ["Si", 0.5033, 0.7525, 0.3494], ["Ge", 0.7465, 0.4965, 0.3454], ["Si", 0.1223, 0.125, 0.303], ["Ge", 0.3778, 0.375, 0.303], ["Si", 0.1223, 0.625, 0.303], ["Ge", 0.3778, 0.875, 0.303], ["Si", 0.6223, 0.125, 0.303], ["Ge", 0.8778, 0.375, 0.303], ["Si", 0.6223, 0.625, 0.303], ["Ge", 0.8778, 0.875, 0.303], ["Si", 0.0027, 0.0, 0.2597], ["Ge", 0.2472, 0.25, 0.2597], ["Si", 0.0027, 0.5, 0.2597], ["Ge", 0.2472, 0.75, 0.2597], ["Si", 0.5027, 0.0, 0.2597], ["Ge", 0.7472, 0.25, 0.2597], ["Si", 0.5027, 0.5, 0.2597], ["Ge", 0.7472, 0.75, 0.2597], ["Si", 0.1223, 0.375, 0.2164], ["Ge", 0.3778, 0.125, 0.2164], ["Si", 0.1223, 0.875, 0.2164], ["Ge", 0.3778, 0.625, 0.2164], ["Si", 0.6223, 0.375, 0.2164], ["Ge", 0.8778, 0.125, 0.2164], ["Si", 0.6223, 0.875, 0.2164], ["Ge", 0.8778, 0.625, 0.2164], ["Si", 0.0027, 0.25, 0.1731], ["Ge", 0.2472, 0.0, 0.1731], ["Si", 0.0027, 0.75, 0.1731], ["Ge", 0.2472, 0.5, 0.1731], ["Si", 0.5027, 0.25, 0.1731], ["Ge", 0.7472, 0.0, 0.1731], ["Si", 0.5027, 0.75, 0.1731], ["Ge", 0.7472, 0.5, 0.1731], ["Si", 0.1223, 0.125, 0.1298], ["Ge", 0.3778, 0.375, 0.1298], ["Si", 0.1223, 0.625, 0.1298], ["Ge", 0.3778, 0.875, 0.1298], ["Si", 0.6223, 0.125, 0.1298], ["Ge", 0.8778, 0.375, 0.1298], ["Si", 0.6223, 0.625, 0.1298], ["Ge", 0.8778, 0.875, 0.1298], ["Si", 0.0001, 0.9976, 0.0853], ["Ge", 0.2431, 0.2567, 0.0868], ["Si", 0.003, 0.5002, 0.0867], ["Ge", 0.246, 0.7492, 0.0849], ["Si", 0.503, 0.0019, 0.0866], ["Ge", 0.746, 0.2481, 0.0846], ["Si", 0.4991, 0.5041, 0.0874], ["Ge", 0.7401, 0.7538, 0.0884], ["Si", 0.1197, 0.3812, 0.0399], ["Ge", 0.3787, 0.1316, 0.0464], ["Si", 0.1103, 0.8626, 0.0406], ["Ge", 0.3841, 0.6313, 0.0414], ["Si", 0.6128, 0.3763, 0.0444], ["Ge", 0.8738, 0.1186, 0.0399], ["Si", 0.6156, 0.8721, 0.0424], ["Ge", 0.8711, 0.6257, 0.0487], ["Si", 0.0174, 0.2295, 0.0008], ["Ge", 0.234, 0.0141, 0.0085], ["Si", 0.9649, 0.7471, 0.999], ["Ge", 0.2713, 0.4949, 0.9963], ["Si", 0.4736, 0.2733, 0.0012], ["Ge", 0.7622, 0.9638, 0.9972], ["Si", 0.5238, 0.7334, 0.9957], ["Ge", 0.7295, 0.52, 0.0046], ["O", 0.5555, 0.3254, 0.7195], ["Mg", 0.3588, 0.8033, 0.5966], ["O", 0.1192, 0.6236, 0.4444], ["Mg", 0.9713, 0.4584, 0.7532], ["O", 0.523, 0.1747, 0.6406], ["O", 0.4603, 0.0176, 0.8791], ["O", 0.9665, 0.2767, 0.9566], ["O", 0.4411, 0.8153, 0.7976], ["Mg", 0.0646, 0.9228, 0.8725], ["Mg", 0.4373, 0.784, 0.5073], ["O", 0.5955, 0.4563, 0.586], ["Mg", 0.5897, 0.1018, 0.9179], ["Mg", 0.9519, 0.6655, 0.9052], ["O", 0.075, 0.7498, 0.8788], ["O", 0.2928, 0.4894, 0.8596], ["Mg", 0.1132, 0.1693, 0.6848], ["O", 0.2452, 0.1688, 0.8048], ["O", 0.5751, 0.6887, 0.8579], ["Mg", 0.1981, 0.1398, 0.9306], ["Mg", 0.3521, 0.6084, 0.6785], ["Mg", 0.4687, 0.0017, 0.638], ["Mg", 0.195, 0.7211, 0.5244], ["O", 0.7367, 0.1246, 0.7219], ["O", 0.0789, 0.0049, 0.6635], ["Mg", 0.4754, 0.2906, 0.4939], ["O", 0.7971, 0.5359, 0.5347], ["Mg", 0.6207, 0.5545, 0.5298], ["Mg", 0.0487, 0.4989, 0.5803], ["Mg", 0.9407, 0.8874, 0.6755], ["Mg", 0.5841, 0.5932, 0.6266], ["O", 0.5953, 0.7255, 0.518], ["Mg", 0.0336, 0.7736, 0.5818], ["O", 0.7, 0.9882, 0.9478], ["Mg", 0.4227, 0.2614, 0.6875], ["Mg", 0.7804, 0.8985, 0.9013], ["Mg", 0.6859, 0.5761, 0.8863], ["O", 0.1338, 0.1227, 0.4482], ["O", 0.0825, 0.4036, 0.8017], ["O", 0.4867, 0.9241, 0.5778], ["Mg", 0.6254, 0.221, 0.7599], ["O", 0.6737, 0.9348, 0.8492], ["O", 0.3208, 0.4124, 0.7717], ["O", 0.22, 0.719, 0.6889], ["Mg", 0.8761, 0.2121, 0.7527], ["O", 0.298, 0.005, 0.9597], ["Mg", 0.5655, 0.0813, 0.8271], ["Mg", 0.9417, 0.4348, 0.8409], ["Mg", 0.9832, 0.2278, 0.5857], ["O", 0.0511, 0.636, 0.5414], ["O", 0.5237, 0.2027, 0.5423], ["O", 0.2689, 0.5436, 0.944], ["O", 0.9446, 0.4787, 0.4693], ["O", 0.6356, 0.6412, 0.9879], ["Mg", 0.7636, 0.3976, 0.6012], ["O", 0.795, 0.3064, 0.6545], ["Mg", 0.4563, 0.461, 0.7379], ["O", 0.2757, 0.9129, 0.7383], ["O", 0.4617, 0.9693, 0.4846], ["Mg", 0.1141, 0.0085, 0.5282], ["O", 0.2488, 0.1065, 0.5507], ["O", 0.3029, 0.2846, 0.4815], ["O", 0.798, 0.7223, 0.8891], ["Mg", 0.8231, 0.6553, 0.5821], ["Mg", 0.0899, 0.6329, 0.6628], ["Mg", 0.7071, 0.3913, 0.7001], ["Mg", 0.6388, 0.6728, 0.7174], ["O", 0.0068, 0.0576, 0.5742], ["O", 0.8403, 0.7623, 0.4682], ["O", 0.8939, 0.5151, 0.6138], ["O", 0.647, 0.613, 0.4384], ["Mg", 0.9607, 0.3719, 0.6695], ["Mg", 0.8452, 0.8985, 0.5056], ["O", 0.9965, 0.6455, 0.9648], ["O", 0.8795, 0.8079, 0.5556], ["O", 0.5078, 0.0751, 0.7677], ["Mg", 0.3364, 0.5516, 0.5874], ["O", 0.7354, 0.9925, 0.5399], ["O", 0.4949, 0.2483, 0.8465], ["O", 0.685, 0.7328, 0.609], ["O", 0.2699, 0.2714, 0.9018], ["Mg", 0.3266, 0.0747, 0.7585], ["Mg", 0.4239, 0.3921, 0.8212], ["O", 0.5274, 0.4545, 0.4813], ["O", 0.358, 0.428, 0.6766], ["O", 0.7807, 0.4652, 0.9553], ["O", 0.5436, 0.2258, 0.9608], ["Mg", 0.3289, 0.9228, 0.9084], ["O", 0.715, 0.1687, 0.8101], ["Mg", 0.8903, 0.1819, 0.9013], ["Mg", 0.2731, 0.8133, 0.8202], ["Mg", 0.4251, 0.8232, 0.7355], ["Mg", 0.6233, 0.9975, 0.7313], ["Mg", 0.1489, 0.3681, 0.8701], ["O", 0.8009, 0.381, 0.7541], ["O", 0.1248, 0.1328, 0.9885], ["Mg", 0.6729, 0.2989, 0.8479], ["O", 0.5949, 0.1506, 0.4542], ["O", 0.1836, 0.6792, 0.7945], ["O", 0.6912, 0.6852, 0.776], ["Mg", 0.2228, 0.2818, 0.542], ["O", 0.8766, 0.8516, 0.8038], ["O", 0.7823, 0.7706, 0.6988], ["O", 0.3292, 0.3693, 0.5818], ["Mg", 0.2324, 0.383, 0.6359], ["O", 0.5548, 0.4789, 0.7942], ["Mg", 0.0236, 0.7306, 0.8185], ["Mg", 0.8234, 0.0266, 0.825], ["O", 0.0543, 0.3478, 0.5464], ["O", 0.9713, 0.7464, 0.6373], ["Mg", 0.8488, 0.6228, 0.6658], ["Mg", 0.7381, 0.7696, 0.8303], ["O", 0.7873, 0.9886, 0.6408], ["Mg", 0.5096, 0.8532, 0.853], ["O", 0.3469, 0.6817, 0.5473], ["O", 0.1214, 0.9046, 0.815], ["Mg", 0.4573, 0.6538, 0.9039], ["O", 0.91, 0.0106, 0.883], ["Mg", 0.637, 0.8427, 0.5604], ["Mg", 0.0058, 0.9455, 0.7738], ["O", 0.8761, 0.8527, 0.9805], ["Mg", 0.8608, 0.7384, 0.7544], ["Mg", 0.215, 0.903, 0.6814], ["Mg", 0.1662, 0.0124, 0.605], ["Mg", 0.7365, 0.5103, 0.7924], ["Mg", 0.6933, 0.1581, 0.5417], ["Mg", 0.0863, 0.1361, 0.8298], ["O", 0.2744, 0.1854, 0.7123], ["O", 0.7171, 0.2236, 0.9018], ["O", 0.2777, 0.7904, 0.4751], ["O", 0.9921, 0.9726, 0.4813], ["O", 0.0842, 0.2812, 0.6356], ["Mg", 0.8585, 0.9717, 0.586], ["O", 0.3707, 0.3666, 0.984], ["O", 0.1762, 0.5436, 0.6188], ["O", 0.1686, 0.8648, 0.5614], ["Mg", 0.2166, 0.5158, 0.802], ["O", 0.0301, 0.5043, 0.8921], ["Mg", 0.3381, 0.1534, 0.8587], ["O", 0.5373, 0.4851, 0.9129], ["Mg", 0.957, 0.4497, 0.9439], ["O", 0.4651, 0.6463, 0.7279], ["O", 0.5458, 0.9001, 0.6891], ["O", 0.1961, 0.0343, 0.8837], ["O", 0.9774, 0.5345, 0.6972], ["O", 0.0244, 0.2831, 0.7229], ["Mg", 0.4184, 0.0537, 0.543], ["O", 0.6822, 0.5506, 0.6765], ["O", 0.424, 0.6577, 0.627], ["Mg", 0.9116, 0.6354, 0.5041], ["Mg", 0.2019, 0.6298, 0.8908], ["Mg", 0.7194, 0.1476, 0.6611], ["O", 0.9166, 0.5937, 0.7941], ["O", 0.3077, 0.941, 0.6334], ["Mg", 0.69, 0.8486, 0.655], ["Mg", 0.3716, 0.4097, 0.9139], ["O", 0.7653, 0.4511, 0.8518], ["O", 0.0081, 0.261, 0.8667], ["O", 0.8151, 0.2694, 0.561], ["Mg", 0.4924, 0.3044, 0.5937], ["O", 0.0069, 0.828, 0.73], ["Mg", 0.1652, 0.7659, 0.7434], ["Mg", 0.6483, 0.356, 0.9334], ["O", 0.4678, 0.7714, 0.9522], ["Mg", 0.1919, 0.2923, 0.7606], ["Mg", 0.5231, 0.6543, 0.7974], ["O", 0.3342, 0.7674, 0.8789], ["Mg", 0.8916, 0.3834, 0.5199], ["O", 0.9565, 0.1008, 0.7902]]}, "definitions": "The barrier for holes is the channel's valence edge less the insulator's, and that for electrons is the insulator's conduction edge less the channel's. By our own rule, the glass's valence edge passes over one filled level for every 20 anions, which in oxides usually puts it 0.2 to 0.7 eV under the highest, and with nitrogen can put it further. Its conduction edge passes over up to as many empty levels that are spread over fewer than ten atoms.", "run_times": ["r²SCAN and HSE06 on the channel's crystal in our DFT code (8 atoms): 40 s on 16 vCPUs (AMD EPYC).", "melt, quench and vibrations of the glass with PET-MAD, 6 runs (132 atoms): 2,167 to 2,276 s each on 4 vCPUs (AMD EPYC).", "r²SCAN relaxation of the glass in our DFT code, 6 runs (132 atoms): 111 to 925 s each on 16 vCPUs (AMD EPYC, Intel Xeon).", "levels of the glass in our DFT code, once with HSE06 and twice with dielectric-dependent PBE0, 6 runs (132 atoms): 323 to 548 s each on 16 vCPUs (AMD EPYC).", "melt and quench of the insulator on the channel with PET-MAD, 10 runs (256 atoms): 712 to 1,393 s each on 16 vCPUs (AMD EPYC, Intel Xeon).", "r²SCAN relaxation of the stack in our DFT code, 10 runs (256 atoms): 163 to 474 s each on 16 vCPUs (AMD EPYC, Intel Xeon)."]}